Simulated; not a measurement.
{"formula": "Zn4O3S", "space_group": "I-42m", "property": "band gap", "method": {"name": "HSE06, without phonons or spin–orbit coupling, but for the values that name the coupling", "program": "dft", "known_error": "In our tests on 150 semiconductors to which it gave 1 to 4 eV, HSE06 missed the measured gap by 0.3 eV on average, and was up to about 1 eV too narrow in ionic ones."}, "structure": {"cell": {"a": 4.782, "c": 9.38}, "sites": [["Zn", "8i", 0.2231, 0.2231, 0.1367], ["O", "2a", 0, 0, 0], ["O", "4d", 0, 0.5, 0.25], ["S", "2b", 0, 0, 0.5]], "relaxed_in": "r²SCAN", "starting_structure": "a calculated one from the Open Quantum Materials Database"}, "values": {"band_gap_eV": 2.35, "gap_type": "direct", "valence_top_at": "Γ", "conduction_bottom_at": "Γ", "least_direct_gap_eV": 2.35, "band_gap_with_spin_orbit_eV": 2.34}, "ground_state": {"method": "r²SCAN", "program": "dft", "energy_above_hull_meV_per_atom": 68, "band_gap_eV": 1.33, "magnetic_order": "none"}, "notes_on_the_results": {"notes": ["The gap with spin–orbit coupling is HSE06's, less the 0.01 eV that the coupling takes from the gap in r²SCAN on this structure."]}, "run_times": {"this_property": ["HSE06 single point with band energies (8 atoms, 147 k-points, bands at 1 k-point): 20 s on 16 vCPUs (AMD EPYC).", "r²SCAN+SOC single point with band energies (8 atoms, 5×5×5 k-mesh, with a search for the band edges over many further k-points): 10 s on 16 vCPUs (AMD EPYC).", "Together these used 8.0 vCPU-minutes.", "Of these, the runs added for a study of the band edges with spin–orbit coupling (methods run: r²SCAN+SOC) used 2.7 vCPU-minutes.", "A calculation may also rest on runs that weren't added for it."]}}